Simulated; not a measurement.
{"formula": "Pt7Sn3", "space_group": "C2/m", "property": "optical response and colour of a metal", "method": {"name": "r²SCAN", "program": "dft", "known_error": "In our tests on 21 metals, its reflectance near 633 nm missed the measured one by 4 percentage points in the median, but by 19 to 28 in copper, TiN and AuAl₂, and in an earlier test by 38 in VN."}, "notes": ["The spectrum is that of independent particles, without local fields or spin–orbit coupling. The free electrons' damping isn't calculated, but taken as 0.1 eV. The transitions between bands are smeared by 0.1 eV, and their lifetimes, which would smooth peaks and dips, are left out.", "A reflectance is a flat surface's at normal incidence, and the colour is that of its mirror reflection in daylight. They and ε are means over polarisations. The film is free-standing and has that mean ε, and the sunlight is AM1.5G. The sphere is far smaller than the wavelength, and a value for a range is a mean over photon energy.", "The lowest plasmon is taken as the first energy at which ε₁ rises through zero with an ε₂ under 2, or under 5 if that zero is sharp. The strongest peak of energy loss can lie far higher. Over 8 eV ε₁ often grazes zero, so the plasmon can be many eV wide, and another zero could have counted. Its energy hasn't been tested against measurement."], "structure": {"cell": {"a": 15.632, "b": 3.942, "c": 5.58, "beta": 99.9}, "sites": [["Pt", "2a", 0, 0, 0], ["Pt", "4i", 0.2077, 0, 0.6487], ["Pt", "4i", 0.4055, 0, 0.207], ["Pt", "4i", 0.4037, 0, 0.7017], ["Sn", "2c", 0, 0, 0.5], ["Sn", "4i", 0.1879, 0, 0.1281]], "relaxed_in": "r²SCAN", "starting_structure": "a calculated one from the Alexandria database"}, "values": {"unscreened_plasma_energy_of_free_electrons_eV": 2.46, "least_unscreened_plasma_energy_over_polarisations_eV": 2.13, "polarisation_of_plasmon_and_onset": "in the direction in which the crystal conducts best", "lowest_plasmon_eV": 18.4, "interband_onset_eV": null, "reflectance_percent": {"450 nm": 56, "550 nm": 60, "633 nm": 62, "650 nm": 62}, "permittivity_at_633_nm": {"ε1": 1.8, "ε2": 35}, "interband_ε2": {"0.5 eV": 31, "0.75 eV": 28, "1 eV": 36, "1.25 eV": 42, "1.5 eV": 36, "2 eV": 33, "3 eV": 17, "5 eV": 8.5}, "colour_CIELAB": {"L*": 82, "a*": 0, "b*": 4, "C*": 4}, "sunlight_absorbed_by_an_opaque_piece_percent": 41, "daylight_through_a_10_nm_film_percent": 15, "width_of_hyperbolic_range_eV": 0.0, "absorption_of_a_small_sphere_in_water_um2_per_um3": {"400 to 700 nm": 12, "700 to 1350 nm": 2.9}, "mean_interband_ε2_from_800_to_2500_nm": 35}, "ground_state": {"method": "r²SCAN", "program": "dft", "energy_above_hull_meV_per_atom": 78, "magnetic_order": "none"}, "notes_on_the_results": {"notes": ["The free electrons' plasma energy is 2.46 eV (2.7 along b, 2.6 perpendicular to the bc plane and 2.1 along c). The plasmon is given for light polarised in the direction in which the crystal conducts best. That polarisation's ε₁ first rises through zero at 0.41 eV, but with an ε₂ of 39 that is too damped to count as a plasmon. The lowest zero that is sharp, or has little loss, is the plasmon at 18.40 eV.", "Up to 8 eV, the mean ε₂ of the transitions between bands has a local peak of 42 at 1.2 eV. For light polarised in the direction in which the crystal conducts best, the ε₂ of the transitions between bands is already over 1 at 0.3 eV, the lowest energy that is looked at, so no onset is given. A clear window, in which it stays under 1 just above the plasmon, is looked for only where the plasmon lies under 5 eV.", "At 633 nm, by axis, ε is −2.4 + 34i at 24° from a, 0.58 + 37i along b and 7.2 + 34i at 14° from c. Depending on the polarisation, the reflectance runs from 59 to 63%, a contrast of 4 points.", "The absorption of a small sphere of it in water has no strong, clear peak between 0.5 and 5 eV, but rises to 51 μm² per μm³ by 5 eV. The sphere's plasmon needs ε₁ near −3.5 and a small ε₂.", "From 1.90 eV to 2.84 eV, ε₁ is negative for one polarisation and positive for another, and that is the widest of several such stretches. But to count as hyperbolic it has to be larger in size than ε₂ in both, and no such range is 0.05 eV wide. Within that stretch it comes nearest at 2.08 eV, where ε is −3.3 + 29i at 24° from a and 4.3 + 31i at 15° from c."]}, "run_times": {"this_property": ["r²SCAN single point with independent-particle optics (10 atoms, 384 k-points, 171 bands, k·p interpolation between the k-points): 67 s on 16 vCPUs (Intel Xeon)."]}}